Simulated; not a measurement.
{"formula": "LiVO(PO4)", "space_group": "Pnma", "property": "electronic permittivity and Born charges", "method": {"name": "HSE06 perturbation theory, with the ions held, on the structure from r²SCAN+U (U = 1 eV on V), in its magnetic order", "program": "dft", "known_error": "In our tests of HSE06 on 15 magnetic insulators, beside four in which it gave no value or didn't finish, the electronic permittivity was typically 6% from the measured one, and no crystal's mean error was much over 10%, except in two compounds of Eu, whose values were 20 and 51% too high."}, "notes": ["The indices and the reflectance, at normal incidence, hold well below the gap and above the vibrations, and the polarisability is by Clausius and Mossotti's relation. A single permittivity is a mean over directions, and the single index and the reflectance follow from the mean electronic permittivity. The principal indices are listed lowest first, and the birefringence is their spread.", "Tensors have x along a and y in the plane of a and b, and a Born tensor is that of the atom at its site's listed position, with a row for each direction of the field. An element's sites are numbered in the structure's order.", "The structure's stability wasn't tested in HSE06.", "The remaining notes are on the crystal's structure and ground state.", "r²SCAN+U can choose the wrong magnetic order, or give one to a crystal that really has none.", "A U can give moments to a compound with one d electron that really has none, as it does the metal SrVO₃, and VO₂, whose ions really pair."], "values": {"electronic_permittivity": 3.39, "refractive_index": 1.84, "principal_refractive_indices": [1.76, 1.84, 1.92], "birefringence": 0.16, "reflectance_below_the_gap": 0.088, "electronic_polarisability_Å3_per_formula_unit": 8.87, "electronic_permittivity_tensor": [[3.69, 0, 0], [0, 3.38, 0], [0, 0, 3.1]], "born_charges_e": [{"site": "Li", "mean": 1.23, "tensor": [[1.31, -0.21, -0.18], [0.03, 1.08, 0.1], [0.2, 0.13, 1.28]]}, {"site": "V", "mean": 4.35, "tensor": [[5.44, 0, -0.4], [0, 4.2, 0], [-0.46, 0, 3.42]]}, {"site": "P", "mean": 4.27, "tensor": [[4.04, 0, 0.3], [0, 4.69, 0], [-0.04, 0, 4.08]]}, {"site": "O1", "mean": -1.96, "tensor": [[-2.48, 0, 1.48], [0, -1.1, 0], [1.13, 0, -2.31]]}, {"site": "O2", "mean": -1.91, "tensor": [[-2.07, 0, 0.9], [0, -1.19, 0], [0.75, 0, -2.46]]}, {"site": "O3", "mean": -1.94, "tensor": [[-3.94, 0, -0.39], [0, -0.96, 0], [0.15, 0, -0.92]]}, {"site": "O4", "mean": -2.02, "tensor": [[-1.15, 0.16, 0.04], [0.22, -3.36, -0.68], [-0.09, -0.63, -1.55]]}]}, "structure": {"cell": {"a": 7.374, "b": 6.297, "c": 7.215}, "sites": [["Li", "4a", 0, 0, 0], ["V", "4c", 0.1716, 0.25, 0.2792], ["P", "4c", 0.3744, 0.25, 0.8742], ["O", "4c", 0.0467, 0.25, 0.5097], ["O", "4c", 0.2035, 0.25, -0.0012], ["O", "4c", 0.3864, 0.25, 0.3413], ["O", "8d", 0.1286, 0.5555, 0.245]], "relaxed_in": "r²SCAN+U (U = 1 eV on V)", "starting_structure": "a calculated one from the Materials Project"}, "ground_state": {"method": "r²SCAN+U", "program": "dft", "energy_above_hull_meV_per_atom": 0, "magnetic_order": "antiferromagnetic"}, "run_times": {"this_property": ["HSE06 single point (32 atoms, 3×3×3 k-mesh, spin-polarised): 4.3 min on 16 vCPUs (AMD EPYC).", "HSE06 DFPT permittivity and Born charges with their ground state (32 atoms, 3×3×3 k-mesh, further k-points of its own for the field's response, spin-polarised): 9.4 min on 32 vCPUs (AMD EPYC).", "Together these used 6.2 vCPU-hours."]}}